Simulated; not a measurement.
{"formula": "K3Fe2Cl8", "space_group": "P-1", "property": "electric field gradients and quadrupole couplings", "method": {"name": "r²SCAN+U+rVV10 (U = 2.5 eV on Fe)", "program": "dft", "known_error": "In our tests on 74 crystals, none a known magnet or with a U, 83 quadrupole couplings lay typically 10% from the measured ones, but small ones can be far off, and in four salts with nearly degenerate d orbitals Fe's Mössbauer splittings were mostly 1.6 to 3 times too large."}, "notes": ["The gradients are for atoms at rest. Vzz is the tensor's principal value of largest size. A coupling is the size of eQVzz/h, for the isotope's tabulated quadrupole moment Q (Stone, IAEA, INDC(NDS)-0833, 2021). A site's number counts its element's sites in the structure's order.", "The gradients are those of the magnetic state, whose order, uneven filling of the orbitals or slight distortion can give a site a gradient or an asymmetry that the structure's symmetry forbids. Where it makes a site's atoms differ, the largest is given. An NQR line leaves out the hyperfine field of that order, which would split it.", "The remaining notes are on the crystal's structure and ground state.", "r²SCAN+U+rVV10 can choose the wrong magnetic order, or give one to a crystal that really has none.", "With a U, an order of the d orbitals can distort a crystal far more than it really does."], "caution": "Some of these results are doubtful; see the notes after them.", "values": {"sites": {"K1": {"Vzz_1e21_V_per_m2": -1.58, "asymmetry": 0.04, "isotope": "39K", "quadrupole_coupling_size_MHz": 2.31, "highest_NQR_line_MHz": 1.15}, "K2": {"Vzz_1e21_V_per_m2": -0.87, "asymmetry": 0.04, "isotope": "39K", "quadrupole_coupling_size_MHz": 1.27, "highest_NQR_line_MHz": 0.636}, "Fe": {"Vzz_1e21_V_per_m2": 10.2, "asymmetry": 0.11}, "Cl1": {"Vzz_1e21_V_per_m2": 7.64, "asymmetry": 0.16, "Vzz_axis": "towards a neighbouring Fe", "isotope": "35Cl", "quadrupole_coupling_size_MHz": 15.1, "highest_NQR_line_MHz": 7.58}, "Cl2": {"Vzz_1e21_V_per_m2": 7.72, "asymmetry": 0.13, "Vzz_axis": "towards a neighbouring Fe", "isotope": "35Cl", "quadrupole_coupling_size_MHz": 15.2, "highest_NQR_line_MHz": 7.64}, "Cl3": {"Vzz_1e21_V_per_m2": 8.18, "asymmetry": 0.07, "Vzz_axis": "towards a neighbouring Fe", "isotope": "35Cl", "quadrupole_coupling_size_MHz": 16.2, "highest_NQR_line_MHz": 8.08}, "Cl4": {"Vzz_1e21_V_per_m2": 7.69, "asymmetry": 0.06, "Vzz_axis": "towards a neighbouring Fe", "isotope": "35Cl", "quadrupole_coupling_size_MHz": 15.2, "highest_NQR_line_MHz": 7.6}}}, "structure": {"cell": {"a": 7.001, "b": 7.02, "c": 9.402, "alpha": 111.61, "beta": 90.11, "gamma": 119.56}, "sites": [["K", "1a", 0, 0, 0], ["K", "2i", 0.2005, 0.4011, 0.6009], ["Fe", "2i", 0.4086, 0.8142, 0.2198], ["Cl", "2i", 0.2071, 0.5263, 0.3047], ["Cl", "2i", 0.2189, 0.0096, 0.6898], ["Cl", "2i", 0.3204, 0.6387, 0.9571], ["Cl", "2i", 0.3252, 0.1033, 0.3108]], "relaxed_in": "r²SCAN+U+rVV10 (U = 2.5 eV on Fe)", "starting_structure": "a calculated one from the Alexandria database"}, "ground_state": {"method": "r²SCAN+U+rVV10", "program": "dft", "energy_above_hull_meV_per_atom": 45, "magnetic_order": "antiferromagnetic", "kind_of_order_is_decided_in_this_method": false}, "notes_on_the_results": {"notes": ["By Löwdin's projections, Cl2's p orbital along the axis of Vzz holds 1.80 electrons, and the two across it 1.93 each on average; Cl3's p orbital along the axis of Vzz holds 1.80 electrons, and the two across it 1.93 each on average; Cl4's p orbital along the axis of Vzz holds 1.80 electrons, and the two across it 1.93 each on average. These counts move charge from anions to cations, so they compare only between sites with like neighbours, and to about 0.03 electron. In our tests an imbalance of under 0.2 electron followed the gradient poorly.", "At K1, K2 and Fe, a coarser mesh of k-points may change the gradient by up to a quarter, or by 0.04 × 10²¹ V/m² where it is small.", "The remaining notes are on the crystal's structure and ground state.", "The crystal's relaxation began in space group R-3m with 13 atoms in the primitive cell, and didn't keep that symmetry.", "The magnetic order is undecided, since the lowest states are too close to rank with confidence.", "The electrons with a U may settle in several states, and this is the lowest that a search found in this cell.", "The ground state's Fermi level lies less than 0.1 eV above a gap of about 1.6 eV, with 2 electrons between them for every 26 atoms, and less than 0.1 eV below a gap of about 1.6 eV, with 2 holes between them for every 26 atoms.", "The crystal comes out as a metal with its U, which suits insulators: a U favours moments, and an order of charges or orbitals that would open a gap can be missed."]}, "run_times": {"this_property": ["r²SCAN+U+rVV10 single point with electric field gradients, 2 runs (26 atoms, spin-polarised): 95 s (162 k-points) and 2.6 min (80 k-points) on 16 vCPUs.", "r²SCAN+U+rVV10 single point (26 atoms, 140 k-points, spin-polarised): 1.8 min on 16 vCPUs (AMD EPYC).", "Together these used 96 vCPU-minutes."]}}